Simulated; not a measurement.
{"formula": "HfRhBi", "space_group": "F-43m", "property": "electronic permittivity and Born charges", "method": {"name": "HSE06 perturbation theory, with the ions held, on the structure from r²SCAN", "program": "dft", "known_error": "In our tests of HSE06 on 19 crystals without moments, the electronic permittivity was typically 2% from the measured one, and at worst 35% too low."}, "notes": ["The indices and the reflectance, at normal incidence, hold well below the gap and above the vibrations, and the polarisability is by Clausius and Mossotti's relation.", "The structure's stability wasn't tested in HSE06.", "The remaining notes are on the crystal's structure and ground state.", "The ground state's two gaps alone don't show whether spin–orbit coupling has inverted the bands.", "Without spin–orbit coupling, the gap in r²SCAN of a compound of Pb, Bi or Po can be far wider than the real one, as it is in PbTe and Bi₂Te₃."], "caution": "Some of these results are doubtful; see the notes after them.", "values": {"electronic_permittivity": 16.9, "refractive_index": 4.11, "principal_refractive_indices": [4.105, 4.105, 4.105], "birefringence": 0.0, "reflectance_below_the_gap": 0.37, "electronic_polarisability_Å3_per_formula_unit": 13.0, "electronic_permittivity_tensor": [[16.9, 0, 0], [0, 16.9, 0], [0, 0, 16.9]], "born_charges_e": [{"site": "Hf", "mean": 3.21}, {"site": "Rh", "mean": -4.59}, {"site": "Bi", "mean": 1.38}]}, "structure": {"cell": {"a": 6.379}, "sites": [["Hf", "4a", 0, 0, 0], ["Rh", "4c", 0.25, 0.25, 0.25], ["Bi", "4b", 0.5, 0.5, 0.5]], "relaxed_in": "r²SCAN", "starting_structure": "a calculated one, made by putting other elements into a structure from the Materials Project or the Crystallography Open Database and relaxing it with the learned potential PET-OMat"}, "ground_state": {"method": "r²SCAN", "program": "dft", "energy_above_hull_meV_per_atom": 0, "magnetic_order": "none"}, "notes_on_the_results": {"notes": ["Where the gap without exact exchange is narrow or closed, as it is here, HSE06's electronic permittivity can be far off. In our test on PbS, as HSE06 relaxed it, it was 24% too low.", "Spin–orbit coupling may invert the bands, and these values, which leave it out, could then be far off."]}, "run_times": {"this_property": ["HSE06 single point (3 atoms, 5×5×5 k-mesh): 8 s on 16 vCPUs (AMD EPYC).", "HSE06 DFPT permittivity and Born charges with their ground state (3 atoms, 5×5×5 k-mesh, 8×8×8 non-uniform k-mesh for the field's response in a reduced basis, 3×3×3 k-mesh for the exact exchange in that response): 53 s on 16 vCPUs (AMD EPYC).", "Together these used 16 vCPU-minutes."]}}